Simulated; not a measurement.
{"formula": "Sr6Mn3RuO14", "space_group": "Amm2", "property": "Bader charges", "method": {"name": "r²SCAN+U (U = 1.7 eV on Mn), with Bader's analysis of the density", "program": "our DFT code", "known_error": "In our tests on over 100 crystals, our DFT code's and VASP's mean charges of an element differed by 0.01 e in the median, and by about 0.3 e at most, in perchlorates, where our DFT code's match a calculation with all the electrons."}, "notes": ["Sites are numbered by element in the order of the structure's list, and are given only where an element's atoms differ by 0.05 e or more.", "A Bader charge is not an oxidation state: in a salt it's usually smaller, and in an alloy it also counts how the atoms share the space.", "Our own script averages the atoms' charges, and gives any maximum of the density on a bond between two like atoms of a non-metal or metalloid to those atoms.", "Electrons between the atoms, as in an electride, count as an atom's unless the density has a maximum there.", "The remaining notes are on the crystal's structure and ground state.", "r²SCAN+U can choose the wrong magnetic order, or give one to a crystal that really has none."], "caution": "The crystal's structure or ground state is in some doubt; see the notes after the results.", "structure": {"cell": {"a": 5.472, "b": 5.472, "c": 20.106}, "sites": [["Sr", "2a", 0, 0, 0], ["Sr", "2a", 0, 0, 0.1779], ["Sr", "2a", 0, 0, 0.3677], ["Sr", "2b", 0.5, 0, 0.5012], ["Sr", "2b", 0.5, 0, 0.6781], ["Sr", "2b", 0.5, 0, 0.8674], ["Mn", "2a", 0, 0, 0.5847], ["Mn", "2a", 0, 0, 0.7786], ["Mn", "2b", 0.5, 0, 0.0831], ["Ru", "2b", 0.5, 0, 0.2782], ["O", "2a", 0, 0, 0.4896], ["O", "2a", 0, 0, 0.6833], ["O", "2a", 0, 0, 0.8745], ["O", "2b", 0.5, 0, 0.1818], ["O", "2b", 0.5, 0, 0.3766], ["O", "2b", 0.5, 0, 0.9896], ["O", "8f", 0.2501, 0.25, 0.7789], ["O", "8f", 0.25, 0.2499, 0.0867]], "relaxed_in": "r²SCAN+U (U = 1.7 eV on Mn)", "starting_structure": "a guess, made by putting other elements into another crystal's structure, and relaxing or resizing it with learned potentials"}, "values": {"mean_charges_e": {"Sr": 1.61, "Mn": 1.94, "Ru": 2.08, "O": -1.25}, "charges_of_unlike_sites_e": {"O1": -1.33, "O2": -1.27, "O3": -1.34, "O4": -1.18, "O5": -1.28, "O6": -1.32, "O7": -1.19, "O8": -1.27}, "mean_basin_volumes_Å3": {"Sr": 15.8, "Mn": 6.8, "Ru": 9.4, "O": 12.6}}, "ground_state": {"method": "r²SCAN+U", "program": "our DFT code", "energy_above_hull_meV_per_atom": 4, "magnetic_order": "antiferromagnetic", "kind_of_order_is_decided_in_this_method": false}, "notes_on_the_results": {"notes": ["The remaining notes are on the crystal's structure and ground state.", "The magnetic order is undecided, since the lowest states are too close to rank with confidence.", "The crystal comes out as a metal with its U, which suits insulators: a U favours moments, and an order of charges or orbitals that would open a gap can be missed.", "The ground state leaves out spin–orbit coupling, which is strong on Ru, and can change or remove the moments, and with them the order and any gap."]}, "run_times": {"this_property": ["Our DFT code, r²SCAN+U single point with Bader charges (48 atoms, 192 k-points, spin-polarised): 5.2 min on 16 vCPUs (AMD EPYC)."]}}